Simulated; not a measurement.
{"formula": "MnFe6B2", "space_group": "Immm", "property": "orbital make-up of the electronic states", "method": {"name": "r²SCAN, with Löwdin's projections of the states", "program": "our DFT code", "known_error": "In our tests on 61 crystals, our DFT code and VASP agreed within 0.05 eV on a centre and 1 point on a share nine times in ten, but another choice of orbitals often changes a share by 10 to 60% of itself, and typically moves a centre by 0.1 eV, or by 0.3 for an early metal's d and 0.7 for a metal's p."}, "notes": ["Our DFT code projects the states on free atoms' orbitals, made orthogonal by Löwdin's method, and our own script averages over energy, so counts and shares are approximate.", "A shell's centre is the mean energy of the middle 80% of its filled states, over all its element's atoms, and its marks are the means around their 10% and 90% points. Its count includes its share of the bonds, so a formally empty shell has one too.", "Energies are from the Fermi level, and states are counted down to −12 eV, or −17 for B 2p. A shell may have gaps between its marks, so its centre is a mean and needn't be a level. Weight in a distant band can pull a mark far out, and the centre too.", "Densities of states are of both spins, and are converged to about 5%, except beside narrow peaks and in dips. Those at the Fermi level are averaged over about 0.1 eV, so beside a steep edge they take in its tail.", "The rest of the states lies in shells that aren't named, such as most elements' outer s, or in no orbital, as between the atoms. Most metals' empty p shells aren't projected on, so their neighbours' counts and shares take in part of that weight.", "The remaining notes are on the crystal's structure and ground state.", "r²SCAN puts the magnetic metals Cr, Fe and Co too low in energy beside many of their compounds, so one that has been made can seem unstable, most of all where that element is among its competing phases.", "r²SCAN can give a metal moments that are too large, or that the real one lacks, and can choose the wrong order."], "values": {"filled_shells": {"Mn 3d": {"electrons_per_atom": 5.9, "centre_eV": -1.97, "lower_mark_eV": -4.4, "upper_mark_eV": -0.6}, "Fe 3d": {"electrons_per_atom": 6.7, "centre_eV": -2.77, "lower_mark_eV": -5.0, "upper_mark_eV": -0.9}, "B 2p": {"electrons_per_atom": 2.9, "centre_eV": -4.73, "lower_mark_eV": -7.8, "upper_mark_eV": -1.7}}, "states_at_the_fermi_level_per_eV_per_atom": 0.51, "mean_states_per_eV_per_atom_in_ranges_from_the_fermi_level": {"−1.5 to 0 eV": 0.94, "−0.3 to 0 eV": 0.59, "0 to 0.3 eV": 0.55, "0 to 1.5 eV": 0.68}, "shares_at_the_fermi_level_percent": {"Fe 3d": 73, "Mn 3d": 10, "B 2p": 6, "the rest": 10}, "states_at_the_fermi_level_per_eV_per_atom_of_its_element": {"Mn 3d": 0.47, "Fe 3d": 0.56, "B 2p": 0.15}}, "structure": {"cell": {"a": 6.776, "b": 6.996, "c": 7.882}, "sites": [["Mn", "2a", 0, 0, 0], ["Mn", "2c", 0.5, 0.5, 0], ["Fe", "8l", 0, 0.217, 0.246], ["Fe", "8m", 0.2999, 0, 0.3193], ["Fe", "8n", 0.2904, 0.1966, 0], ["B", "4g", 0, 0.3438, 0], ["B", "4j", 0.5, 0, 0.1122]], "relaxed_in": "r²SCAN", "starting_structure": "a calculated one from the Alexandria database"}, "ground_state": {"method": "r²SCAN", "program": "our DFT code", "energy_above_hull_meV_per_atom": 148, "magnetic_order": "ferromagnetic"}, "notes_on_the_results": {"notes": ["Within 1.5 eV of the Fermi level the density of states, per eV and atom and averaged over about 0.1 eV, is highest (1.48) at the lower end of that range. Within 1.5 eV of the Fermi level it is lowest (0.49) at +0.05 eV."]}, "run_times": {"this_property": ["Our DFT code, r²SCAN single point with density of states (18 atoms, 7×7×7 k-mesh, 14×14×14 k-mesh for the density of states, spin-polarised): 3.0 min on 16 vCPUs (AMD EPYC)."]}}